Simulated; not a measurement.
{"formula": "SbH3C2O4F6", "space_group": "Cc", "property": "Mössbauer parameters", "of": {"nucleus": "121Sb"}, "method": {"name": "r²SCAN+rVV10", "program": "dft", "known_error": "In our tests its isomer shifts missed 16 measured ones by 0.5 mm/s on average, and its quadrupole couplings missed 83 measured ones of various elements, three of them Sb's, by 10% in the median."}, "notes": ["The parameters are for atoms at rest. Velocities are for the γ ray of 37.13 keV. The coupling is eQVzz, for the ground level's tabulated quadrupole moment Q of −543 mb (Stone, IAEA, INDC(NDS)-0833, 2021).", "The isomer shift is against InSb, from the density at the nucleus by a straight line that is fitted to the measured shifts of 16 sites. In our tests that line put InSb itself at +0.47 mm/s, and not at zero. How well it ranks similar crystals hasn't been tested.", "Spin–orbit coupling is left out, which can move the gradients at and beside Sb. In our tests it moved some heavy elements' by next to nothing, and Bi's in Bi₂Se₃ by over half.", "Where the asymmetry is near 1, the signs and Vzz's axis say little.", "The remaining notes are on the crystal's structure and ground state.", "In a crystal of molecules, the gap in r²SCAN+rVV10 was typically 35 to 45% narrower than by G₀W₀ in our tests."], "structure": {"cell": {"a": 12.67, "b": 8.853, "c": 8.353, "beta": 132.27}, "sites": [["Sb", "4a", 0, 0.1426, 0], ["H", "4a", 0.1135, 0.4903, 0.0284], ["H", "4a", 0.2402, 0.1383, 0.9564], ["H", "4a", 0.3218, 0.2502, 0.6117], ["C", "4a", 0.1776, 0.3362, 0.7052], ["C", "4a", 0.2773, 0.2009, 0.7823], ["O", "4a", 0.1162, 0.3504, 0.7677], ["O", "4a", 0.1749, 0.4204, 0.574], ["O", "4a", 0.295, 0.1093, 0.9142], ["O", "4a", 0.3431, 0.1754, 0.7198], ["F", "4a", 0.0097, 0.3568, 0.0025], ["F", "4a", 0.0987, 0.1425, 0.2969], ["F", "4a", 0.1785, 0.1268, 0.0733], ["F", "4a", 0.3271, 0.3416, 0.4442], ["F", "4a", 0.3967, 0.357, 0.2028], ["F", "4a", 0.49, 0.4294, 0.9955]], "relaxed_in": "r²SCAN+rVV10", "starting_structure": "a calculated one from the Materials Project"}, "values": {"sites": {"Sb": {"isomer_shift_mm_per_s": 10.01, "quadrupole_coupling_mm_per_s": 2.38, "Vzz_1e21_V_per_m2": -5.43, "asymmetry": 0.96, "Vzz_axis": "towards a neighbouring F"}}}, "ground_state": {"method": "r²SCAN+rVV10", "program": "dft", "energy_above_hull_meV_per_atom": 72, "magnetic_order": "none"}, "notes_on_the_results": {"notes": ["By Löwdin's projections, Sb's valence shell holds 0.87 s and 1.46 p electrons, of which the p orbital along the axis of Vzz holds 0.49 electrons, and the two across it 0.49 each on average. These counts move charge from anions to cations, so they compare only between sites with like neighbours, and to about 0.03 electron. In our tests an imbalance of under 0.2 electron followed the gradient poorly. In a few test crystals an s electron was worth about −19 mm/s of shift, and a p electron +1."]}, "run_times": {"this_property": ["r²SCAN+rVV10 single point with electric field gradients (32 atoms, 108 k-points): 26 s on 16 vCPUs (Intel Xeon).", "r²SCAN+rVV10 single point (32 atoms, 108 k-points): 32 s on 16 vCPUs (Intel Xeon).", "Together these used 15 vCPU-minutes."]}}